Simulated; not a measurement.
{"formula": "Ba4ScWReO12", "space_group": "R3m", "property": "relaxed structure and formation energy", "method": {"name": "r²SCAN", "program": "dft", "known_error": "On oxides and halides in our tests, it missed measured formation enthalpies by 0.07 eV per atom and volumes by 1% on average. Its competing phases and elements may have used any of our builds. Put on one zero, their energies agreed within 0.13 meV per atom in nine of ten, but about one magnetic run in fifty ended in another state."}, "notes": ["A learned potential took the relaxation's first steps, and DFT finished it. No distortion of lower symmetry was looked for, except any that an order of spins or orbitals brings, so the crystal may be unstable against one.", "The values with spin–orbit coupling rest on a further run, with no atom moved. All the others leave it out.", "The hull is built from a list of measured and predicted phases of these elements, in the same method. Most of those were relaxed by a learned potential and then loosely by DFT, which in a few left the potential's cell as it was.", "In our tests the cohesive energies of 22 transition metals missed by 0.4 eV per atom on average, and a compound carries its elements' errors in proportion.", "A label such as Ba1 counts that element's sites, in the structure's order.", "Our list of phases has no other structure of this formula, so none was compared.", "The relaxed crystal is itself among the listed phases, one from the Materials Project.", "The gap in r²SCAN is typically 20 to 30% too narrow, by our tests."], "values": {"formation_energy_eV_per_atom": -2.946, "energy_above_hull_meV_per_atom": 0, "cohesive_energy_eV_per_atom": 6.2, "band_gap_eV": 2.31, "gap_is_direct": false, "least_direct_gap_eV": 2.36, "density_g_per_cm3": 7.17, "volume_Å3_per_atom": 14.1, "magnetic_order": "none", "formation_energy_with_spin_orbit_eV_per_atom": -2.94, "band_gap_with_spin_orbit_eV": 2.25, "least_direct_gap_with_spin_orbit_eV": 2.29, "dimensions_of_bonding": 3, "is_polar": true, "nearest_neighbours_Å": {"Re–O": 1.81, "W–O": 1.84, "Sc–O": 2.07, "Ba–O": 2.77}, "neighbours": {"Ba1 and Ba4": "12 O at 2.77 to 2.90 Å [BaO₁₂ cuboctahedron]", "Ba2 and Ba3": "12 O at 2.78 to 3.09 Å [BaO₁₂ anticuboctahedron]", "Sc": "6 O (3 at 2.07 and 3 at 2.18 Å) [ScO₆ octahedron]", "W": "6 O (3 at 1.84 and 3 at 2.04 Å) [WO₆ octahedron, uneven bonds, angles 85 to 97°]", "Re": "6 O (3 at 1.81 and 3 at 1.96 Å) [ReO₆ octahedron, angles 87 to 96°]", "O1": "1 Re at 1.96 Å, 1 Sc at 2.18 Å (Re–O–Sc 178°) and 4 Ba (2 at 2.88, 1 at 2.90 and 1 at 3.09 Å)", "O2": "1 W at 1.84 Å and 4 Ba (1 at 2.77, 1 at 2.78 and 2 at 2.89 Å)", "O3": "1 W at 2.04 Å, 1 Sc at 2.07 Å (W–O–Sc 175°) and 4 Ba (1 at 2.83, 2 at 2.88 and 1 at 3.01 Å)", "O4": "1 Re at 1.81 Å and 4 Ba (1 at 2.83 and 3 at 2.91 Å)"}, "shortest_distances_of_other_pairs_Å": {"Ba–Sc": 3.53, "Ba–W": 3.53, "Ba–Re": 3.56, "Ba–Ba": 3.83}, "lowest_mixture_of_other_formulas": [{"formula": "Ba6Sc2W3O18", "space_group": "R-3m", "share_of_atoms": 0.509, "formation_energy_eV_per_atom": -3.146, "structure_is_by_analogy": true}, {"formula": "Ba6ScRe3O18", "space_group": "C2/m", "share_of_atoms": 0.491, "formation_energy_eV_per_atom": -2.734, "structure_is_by_analogy": true}], "energy_above_that_mixture_meV_per_atom": -3}, "structure": {"cell": {"a": 5.762, "c": 27.942}, "sites": [["Ba", "3a", 0, 0, 0], ["Ba", "3a", 0, 0, 0.155], ["Ba", "3a", 0, 0, 0.4201], ["Ba", "3a", 0, 0, 0.5817], ["Sc", "3a", 0, 0, 0.2913], ["W", "3a", 0, 0, 0.7109], ["Re", "3a", 0, 0, 0.8697], ["O", "9b", 0.1565, 0.8435, 0.9124], ["O", "9b", 0.1591, 0.8409, 0.744], ["O", "9b", 0.1733, 0.8267, 0.3319], ["O", "9b", 0.1781, 0.8219, 0.5027]], "relaxed_in": "r²SCAN", "before_relaxation": {"source": "a calculated one from the Materials Project", "space_group": "R3m", "cell": {"a": 5.846, "c": 28.334}, "sites": [["Ba", "3a", 0, 0, 0], ["Ba", "3a", 0, 0, 0.1546], ["Ba", "3a", 0, 0, 0.4204], ["Ba", "3a", 0, 0, 0.5812], ["Sc", "3a", 0, 0, 0.2909], ["W", "3a", 0, 0, 0.71], ["Re", "3a", 0, 0, 0.8698], ["O", "9b", 0.157, 0.843, 0.9122], ["O", "9b", 0.1598, 0.8402, 0.7439], ["O", "9b", 0.1728, 0.8272, 0.3316], ["O", "9b", 0.1784, 0.8216, 0.5025]]}}, "notes_on_the_results": {"notes": ["Through its 12 O, each Ba shares faces with 7 Ba, 1 to 3 Sc, 0 to 3 W and 0 to 3 Re, and corners with 9 Ba, 0 to 3 W and 0 to 3 Re. Through its 6 O, Sc shares faces with 8 Ba, and corners with 3 W and 3 Re. Through its 6 O, W shares faces with 7 Ba, and corners with 3 Ba and 3 Sc. Through its 6 O, Re shares faces with 7 Ba, and corners with 3 Ba and 3 Sc.", "The formation energy is relative to bcc Ba, hcp Sc (ferromagnetic in r²SCAN, unlike the real metal; the moments lower that metal by about 40 meV per Sc atom), bcc W, hcp Re and O₂ molecules.", "No moments survive from a start with parallel spins.", "The band gap is indirect, from Γ to the zone-boundary point k = (0, 0.5, 1). The least direct gap lies at the zone-boundary point k = (0.5, 0, 0.5). Here k is in the reciprocal axes of the conventional cell."]}, "run_times": {"relaxation_and_ground_state": ["r²SCAN single point, 3 runs (19 atoms): from 10 s (25 k-points) to 42 s (196 k-points) on 4 vCPUs (Intel Xeon), summing to 75 s.", "r²SCAN relaxation (19 atoms, 32 k-points, 6 steps): 20 s on 4 vCPUs (Intel Xeon).", "r²SCAN single point with band energies, 2 runs (19 atoms, 32 k-points): 27 s (bands at 30 k-points) and 47 s (bands at 40 k-points) on 4 vCPUs (Intel Xeon).", "r²SCAN+SOC single point with band energies (19 atoms, 25 k-points, bands at 9 k-points): 18 s on 16 vCPUs (Intel Xeon).", "Together these used 16 vCPU-minutes."]}}